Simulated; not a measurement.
{"formula": "TmSeF", "space_group": "Pnma", "property": "refractive index and optical absorption", "method": {"name": "r²SCAN by independent particles, moved to HSE06's gap, without excitons, local fields, phonons or spin–orbit coupling", "program": "our DFT code", "known_error": "We have no test with 4f electrons held in the core, and in our tests on 54 other crystals with direct gaps over 1.2 eV, it missed the refractive index measured below the gap by 3% on average."}, "notes": ["The 4f electrons of Tm are held in the core, so every transition from or to them is missing, and the real crystal can absorb light below these onsets.", "The onsets share the error of HSE06's gap. In our tests on six semiconductors with 4f electrons in the core, HSE06's gap was narrower than the measured one, mostly an edge of absorption, by 0.35 eV on average and by up to 0.6.", "The remaining notes are on the crystal's structure and ground state.", "Tm is calculated as trivalent, with its 4f electrons held in the core, so their moment and levels are left out. Its PAW file is pslibrary's, regenerated with an added f projector that was set by agreement with VASP.", "Tm's empty 4f level may really lie below the conduction band, and narrow the gap.", "The gap in r²SCAN is usually too narrow, unless a real 4f level lies inside it."], "caution": "The crystal's structure or ground state is in some doubt; see the notes after the results.", "values": {"refractive_index_at_long_wavelengths": 2.18, "electronic_permittivity": 4.77, "refractive_index_at_589_nm": 2.27, "refractive_index_at_589_nm_by_polarisation": {"along a": 2.42, "along b": 2.17, "along c": 2.22}, "birefringence_at_long_wavelengths": 0.217, "birefringence_at_589_nm": 0.257, "abbe_number": 18, "onset_of_direct_absorption_at_1_per_μm_eV": 4.42, "onset_above_band_gap_eV": 0.59, "onset_of_direct_absorption_at_10_per_μm_eV": 4.54, "direct_absorption_at_589_nm_per_μm": 0, "efficiency_of_an_ideal_solar_cell_0.5_μm_thick_by_direct_absorption_percent": 0.0}, "structure": {"cell": {"a": 9.781, "b": 4.021, "c": 6.213}, "sites": [["Tm", "4c", 0.0773, 0.25, 0.2322], ["Se", "4c", 0.3333, 0.25, 0.0345], ["F", "4c", 0.4683, 0.25, 0.5926]], "relaxed_in": "r²SCAN", "starting_structure": "a guess, made by putting other elements into another crystal's structure, and relaxing or resizing it with learned potentials"}, "ground_state": {"method": "r²SCAN", "program": "our DFT code", "energy_above_hull_meV_per_atom": 0, "magnetic_order_without_4f_moments": "none"}, "notes_on_the_results": {"notes": ["Every transition is moved up by 0.48 eV, which makes the least direct gap 4.21 eV, as in HSE06. The band gap in HSE06 is 3.83 eV, and without phonons nothing is absorbed between the two.", "The transition across r²SCAN's least direct gap, at Γ, is forbidden or nearly so: its Kane energy 2|p|²/m is under 0.01 eV. The first transition at that point whose mean Kane energy is 1 eV or more lies 0.26 eV higher.", "The polarisations' onsets lie close together: their spread, from where one reaches 1 per μm to where all do, is 0.02 eV.", "Up to 11 eV, the mean ε₂, smoothed by 0.1 eV, has peaks of 8.8 at 5.0 eV and 6.0 at 7.1 eV.", "The remaining notes are on the crystal's structure and ground state.", "Learned potentials relaxed some other structures of this formula and put them higher, and DFT didn't calculate them, so one may still be lower."]}, "run_times": {"this_property": ["Our DFT code, HSE06 single point with band energies (12 atoms, 30 k-points, bands at 7 k-points): 2.9 min on 16 vCPUs (Intel Xeon).", "Our DFT code, r²SCAN single point with independent-particle optics (12 atoms, 60 k-points, 30-point k-mesh for the optics, 136 bands, k·p interpolation between the k-points): 87 s on 4 vCPUs (Intel Xeon).", "Our DFT code, r²SCAN single point with independent-particle optics (12 atoms, 60 k-points, 1 k-point for the optics, 45 empty bands): 21 s on 4 vCPUs (Intel Xeon).", "Together these used 53 vCPU-minutes."]}}